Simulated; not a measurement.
{"title": "Al (adatom) + Ga (top layer) → Al (top layer) + Ga (adatom), on GaN(11-20), with its path", "sort": "an adatom's exchange into the top layer", "process": "epitaxy on GaN from the vapour, or its doping, pretreatment or contamination", "equation": "Al (adatom) + Ga (top layer) → Al (top layer) + Ga (adatom)", "surface": "GaN(11-20): the unreconstructed a-plane. It is clean. Before the step it holds one adatom, in the lowest place that was found outside the top layer. The displaced atom ends wherever the lowest path that was found leaves it, which needn't be its own lowest place.", "series": [{"series": "an adatom's exchange into the top layer, as the face changes (dopant: Al; its sublattice: cation sites; crystal: GaN; cover: none)", "what_changes": "the face", "here": "(11-20)"}, {"series": "an adatom's exchange into the top layer, as the dopant changes (its sublattice: cation sites; crystal: GaN; face: (11-20); cover: none)", "what_changes": "the dopant", "here": "Al"}, {"series": "an adatom's exchange into the top layer, as the crystal changes (dopant: Al; its sublattice: cation sites; face: (11-20); cover: none)", "what_changes": "the crystal", "here": "GaN"}], "method": {"slab": "The slab has 5 atomic layers, and was built at the bulk's r²SCAN+rVV10 lattice constants. Its lowest layer is held, as is the underside's ending of H. The top's reconstruction and cover were chosen, and weren't tested against others. For this record DFT relaxed all but the 32 held atoms of the slab's 97 (AlGa₄₀N₄₀H₁₆), in a periodic cell of 11.01 by 10.35 Å at 90° (1.14 nm²) that is 22.5 Å high.", "dft": "Plane-wave PAW DFT in our DFT code, with a cutoff of 510 eV (around which the plane waves fade out), a 2×2 mesh of k-points shifted from Γ by 0.5 and 0.5 of a step, Gaussian smearing of 0.02 eV and a dipole correction. Structures were converged on r²SCAN+rVV10's own forces, to 0.03 eV/Å unless a doubt says otherwise, by our optimiser, in which a learned potential only chooses the next point. Each energy is then a single point with a search for lower electronic states, magnetic ones included. The values in HSE06-D3(BJ), rev-vdW-DF2 and RPBE are such single points on r²SCAN+rVV10's structures, and not those methods' own minima or saddles. RPBE has no dispersion term, so can put a state that dispersion binds, as it does a large adsorbed molecule, far too high.", "search": "Paths were searched with the potential PET-MAD (PET-MAD-S 1.6, learned from r²SCAN without spin), with D3(BJ) added. It relaxed 32 chains of images to 8 given ends, and found 32 paths, repeats included. 5 of the lowest paths were then tried in DFT. The record gives one that runs downhill from the gas if there is one, and otherwise the lowest, preferring those without side reactions. Each saddle has a negative curvature in DFT, and was followed down on both sides. A lower path, or another reaction altogether, may exist.", "zero_point_terms": "They are harmonic, from the vibrations of 7 atoms at and around the reacting bonds, with all the others held. Each is for r²SCAN+rVV10's own states, and needn't suit a method whose value is between others.", "warnings": "The optimiser's points go through the program's interface for dynamics, which can warn of a trajectory's energy whenever the search jumps to an unrelated structure. A real change of electronic state at a given structure shows against its single point, and is then listed as a doubt."}, "known_errors": ["This sort of step hasn't been checked against measurements. Where 17 of our saddles' energies from the gas were set against experiments, mostly for small molecules on silicon and metals, r²SCAN+rVV10 was off by 0.38 eV on average (70% of their mean size), and too low in 16. On the same structures the error was 0.30 eV (55%) in rev-vdW-DF2, 0.28 eV (51%) in RPBE.", "In 94 random steps of this kind, a second search with two to four times the tries found a path more than 0.1 eV lower, or one with no barrier, in 6, where barriers averaged 1.0 eV. Six slower ones hadn't ended, and neither search can find a mechanism that wasn't among its routes.", "On our structures, mostly of non-metals, VASP's single points repeated 133 of r²SCAN+rVV10's barriers to 0.008 eV on average (1% of their mean size), and 159 reaction energies to 0.012 eV (1%). A finer k-mesh moved such values by under 0.01 eV on average (under 1%), and by 0.17 eV at most.", "Energies are electronic ones, extrapolated to no smearing, with no zero-point, thermal or entropy terms and no spin–orbit coupling. They hold for this slab and coverage, and the slab's size wasn't varied for this case."], "doubts": ["Some of these results are doubtful; see the notes after them."], "reacting_bonds": {"site_and_mechanism": "the Al adatom takes a top Ga atom's place, and pushes it out onto the surface"}, "outcome": "Two saddles were found on the path.", "values": [{"quantity": "barrier", "definition": "The energy of saddle 1 less that of the surface before the step. It's the path's largest rise from a minimum to a later saddle.", "eV": {"r²SCAN+rVV10": 1.29, "HSE06-D3(BJ)": 1.36, "rev-vdW-DF2": 1.21, "RPBE": 1.15}, "agreement": "The slab's 3 methods with dispersion span 0.15 eV, or 12% of r²SCAN+rVV10's value.", "zero_point_term_to_add_eV": {"r²SCAN+rVV10": -0.02}}, {"quantity": "reverse barrier", "definition": "The energy of saddle 1 less that of the path's end. It's the largest such rise on the way back from the path's end.", "eV": {"r²SCAN+rVV10": 3.01, "HSE06-D3(BJ)": 3.04, "rev-vdW-DF2": 2.93, "RPBE": 2.85}, "agreement": "The slab's 3 methods with dispersion span 0.11 eV, or 4% of r²SCAN+rVV10's value.", "zero_point_term_to_add_eV": {"r²SCAN+rVV10": -0.05}}, {"quantity": "reaction energy", "definition": "The energy of the path's end less that of the surface before the step. It's negative where the step releases energy. The product is the minimum in which this path ends, and may not be the lowest.", "eV": {"r²SCAN+rVV10": -1.72, "HSE06-D3(BJ)": -1.68, "rev-vdW-DF2": -1.72, "RPBE": -1.7}, "agreement": "The slab's 3 methods with dispersion agree on the sign, and span 0.04 eV, or 2% of r²SCAN+rVV10's value. RPBE, without dispersion, has the same sign as r²SCAN+rVV10.", "zero_point_term_to_add_eV": {"r²SCAN+rVV10": 0.03}}], "rate_constants": {"about": "log₁₀ of rates in s⁻¹ over one saddle at one site, by harmonic transition-state theory. Each takes its method's energies, and r²SCAN+rVV10's quantum vibrations of the atoms that the zero-point terms cover, with those under 50 cm⁻¹ raised to that. The spread is that of the methods with dispersion. It isn't the whole error, since tunnelling, other paths, anharmonic motion and the other atoms' entropy are left out. None is given where a barrier is too low for the theory, or from a molecule that the method binds by under 3kT. They haven't been checked against measurements, and aren't rates of growth or etching.", "tables": [{"of": "From the surface before the step over saddle 1.", "rates": [{"celsius": 700, "log10_per_second": {"r²SCAN+rVV10": 6.1, "HSE06-D3(BJ)": 5.7, "rev-vdW-DF2": 6.5, "RPBE": 6.8}, "spread_in_decades": 0.8}, {"celsius": 900, "log10_per_second": {"r²SCAN+rVV10": 7.3, "HSE06-D3(BJ)": 6.9, "rev-vdW-DF2": 7.6, "RPBE": 7.8}, "spread_in_decades": 0.7}, {"celsius": 1100, "log10_per_second": {"r²SCAN+rVV10": 8.1, "HSE06-D3(BJ)": 7.8, "rev-vdW-DF2": 8.3, "RPBE": 8.6}, "spread_in_decades": 0.5}]}, {"of": "Backwards from the path's end over saddle 1.", "rates": [{"celsius": 700, "log10_per_second": {"r²SCAN+rVV10": -2.5, "HSE06-D3(BJ)": -2.6, "rev-vdW-DF2": -2.1, "RPBE": -1.6}, "spread_in_decades": 0.5}, {"celsius": 900, "log10_per_second": {"r²SCAN+rVV10": 0.2, "HSE06-D3(BJ)": 0.0, "rev-vdW-DF2": 0.5, "RPBE": 0.9}, "spread_in_decades": 0.5}, {"celsius": 1100, "log10_per_second": {"r²SCAN+rVV10": 2.1, "HSE06-D3(BJ)": 1.9, "rev-vdW-DF2": 2.3, "RPBE": 2.7}, "spread_in_decades": 0.4}]}]}, "notes": ["HSE06-D3(BJ)'s values are less sure, since the program warned of saddle 2 (dispersion reference change)."], "states": {"about": "All of these are r²SCAN+rVV10's, unless a key names another method. An atom's number is its place in the cell, and a bonded neighbour is any atom within about 1.3 times the sum of the covalent radii, which at a saddle can be a mere contact. Energies count from the surface before the step, with any arriving gas far away. An imaginary wavenumber is from DFT's curvature along a direction that the optimiser's model gave, so its size is a lower limit. Atoms' moments are Hirshfeld's. A slab's gap and edges are those of the whole thin slab at its k-points, surface states and underside included, so they aren't the material's own. Those points omit Γ, so they can overstate even the slab's gap, and serve only to compare states. The dipole is the whole cell's, and is positive where its positive end is on top.", "in_order": [{"state": "the surface before the step", "is": "a minimum", "energy_eV": 0.0, "bonded_neighbours_Å": {"Al97": "N12 1.91, Ga2 2.72, Ga14 2.81, Ga30 2.87", "Ga2": "N4 1.87, N15 1.91, N32 2.02, Al97 2.72"}, "bader_charges_e": {"Al97": 0.9, "Ga2": 1.24}, "moments_muB": {"cell": 1.0, "Al97": 0.22, "Ga2": 0.2, "Ga14": 0.19}, "gap_eV": {"r²SCAN+rVV10": 0.97, "HSE06-D3(BJ)": 1.42}, "band_edges_from_the_vacuum_eV": {"r²SCAN+rVV10": {"highest_filled": -4.84, "lowest_empty": -3.87}, "HSE06-D3(BJ)": {"highest_filled": -4.98, "lowest_empty": -3.56}}, "dipole_e_Å": 0.15}, {"state": "the path's start", "is": "a minimum", "energy_eV": 0.0}, {"state": "saddle 1", "is": "a saddle", "energy_eV": 1.29, "imaginary_wavenumber_per_cm": 163, "bonded_neighbours_Å": {"Al97": "N32 1.96, N12 1.96, Ga2 2.41", "Ga2": "N4 1.91, N15 2.03, Al97 2.41"}, "bader_charges_e": {"Al97": 1.71, "Ga2": 0.49}, "moments_muB": {"cell": 1.0, "Ga2": 0.37, "Al97": 0.22}, "gap_eV": {"r²SCAN+rVV10": 0.78, "HSE06-D3(BJ)": 1.13}, "dipole_e_Å": -0.07, "other_bonds_since_the_reactants": "N32–Al97 formed, and Ga2–N32 parted"}, {"state": "intermediate 1", "is": "a minimum", "energy_eV": -1.61, "bonded_neighbours_Å": {"Al97": "N15 1.80, N4 1.85, N32 1.86, Ga2 2.72", "Ga2": "N4 2.12, Ga6 2.65, Al97 2.72"}, "bader_charges_e": {"Al97": 2.35, "Ga2": 0.32}, "moments_muB": {"cell": 1.0, "Ga2": 0.35, "Al97": 0.18, "Ga6": 0.15}, "gap_eV": {"r²SCAN+rVV10": 1.16, "HSE06-D3(BJ)": 1.55}, "dipole_e_Å": 0.16, "other_bonds_since_the_reactants": "Ga2–Ga6, N4–Al97, N15–Al97 and N32–Al97 formed, and Ga2–N15, Ga2–N32, N12–Al97 and Ga14–Al97 parted"}, {"state": "saddle 2", "is": "a saddle", "energy_eV": -1.46, "imaginary_wavenumber_per_cm": 41, "bonded_neighbours_Å": {"Al97": "N15 1.78, N32 1.83, N4 1.83", "Ga2": "N4 2.11, Ga6 2.69"}, "bader_charges_e": {"Al97": 2.43, "Ga2": 0.39}, "moments_muB": {"cell": 1.0, "Ga2": 0.47, "Ga6": 0.24}, "gap_eV": {"r²SCAN+rVV10": 1.17, "HSE06-D3(BJ)": 1.59}, "dipole_e_Å": 0.07, "other_bonds_since_the_reactants": "Ga2–Ga6, N4–Al97, N15–Al97 and N32–Al97 formed, and Ga2–N15, Ga2–N32, N12–Al97 and Ga14–Al97 parted"}, {"state": "the path's end", "is": "a minimum", "energy_eV": -1.72, "bonded_neighbours_Å": {"Al97": "N15 1.79, N4 1.83, N32 1.84", "Ga2": "N4 2.09, Ga10 2.75, Ga6 2.84, Ga22 2.94"}, "bader_charges_e": {"Al97": 2.44, "Ga2": 0.42}, "moments_muB": {"cell": 1.0, "Ga2": 0.3, "Ga10": 0.19, "Ga6": 0.16}, "gap_eV": {"r²SCAN+rVV10": 1.0, "HSE06-D3(BJ)": 1.41}, "dipole_e_Å": 0.17, "other_bonds_since_the_reactants": "Ga2–Ga6, Ga2–Ga10, N4–Al97, N15–Al97 and N32–Al97 formed, and Ga2–N15, Ga2–N32, Ga2–Al97, N12–Al97 and Ga14–Al97 parted"}]}, "structures": {"about": "Positions in Å of the reacting groups and the atoms that hold them, with the vacuum along +z. The slab is periodic in its plane, so two bonded atoms may be printed a cell apart. The minima and saddles are r²SCAN+rVV10's.", "the path's start": "Ga2 6.39 0.06 13.72; N4 6.45 1.93 13.67; Ga6 10.27 2.72 13.44; Ga10 6.27 5.28 13.44; N12 6.47 -3.20 13.68; Ga14 10.14 -2.48 13.63; N15 4.60 -0.61 13.64; Ga22 7.35 2.58 12.12; Ga30 7.38 -2.55 11.96; N32 7.34 -0.62 12.06; Al97 7.59 -2.11 14.79", "saddle 1": "Ga2 5.89 0.58 14.80; N4 6.34 2.13 13.79; Ga6 10.26 2.73 13.46; Ga10 6.26 5.42 13.45; N12 6.46 -3.05 13.56; Ga14 10.24 -2.45 13.46; N15 4.61 -0.55 13.70; Ga22 7.29 2.58 12.21; Ga30 7.41 -2.65 11.83; N32 7.41 -0.74 12.10; Al97 7.18 -1.27 13.97", "saddle 2": "Ga2 7.91 2.18 15.21; N4 6.50 1.89 13.66; Ga6 10.08 2.67 13.71; Ga10 6.26 5.34 13.43; N12 6.44 -3.20 13.64; Ga14 10.26 -2.45 13.44; N15 4.63 -0.61 13.61; Ga22 7.39 2.60 12.02; Ga30 7.36 -2.56 12.08; N32 7.32 -0.61 12.07; Al97 6.25 0.10 13.38", "the path's end": "Ga2 7.66 3.13 14.86; N4 6.46 1.92 13.64; Ga6 10.17 2.70 13.60; Ga10 6.36 5.24 13.67; N12 6.45 -3.24 13.66; Ga14 10.27 -2.45 13.44; N15 4.65 -0.62 13.61; Ga22 7.37 2.61 11.98; Ga30 7.35 -2.58 12.12; N32 7.32 -0.61 12.09; Al97 6.27 0.12 13.41"}, "notes_on_the_results": {"doubts": ["The program warned of the electronic state or energy of saddle 2 (unconfirmed state)."]}, "run_times": ["relaxations with the learned potential PET-MAD and D3(BJ), 5 runs (97 atoms): 38 to 93 s each on 8 vCPUs (AMD EPYC).", "r²SCAN+rVV10 relaxation in our DFT code, with the learned potential PET-MAD choosing the steps, 3 runs (97 atoms): 134 to 516 s each on 16 vCPUs (AMD EPYC).", "r²SCAN+rVV10 single point in our DFT code, with a search for lower electronic states, 8 runs (97 atoms): 96 to 479 s each on 16 vCPUs (AMD EPYC).", "search for the step's paths with the learned potential PET-MAD and D3(BJ) (97 atoms): 5,195 s on 16 vCPUs (AMD EPYC).", "r²SCAN+rVV10 search for saddles and their ends in our DFT code, with the learned potential PET-MAD choosing the steps (97 atoms): 9,197 s on 16 vCPUs (AMD EPYC).", "rev-vdW-DF2 single point in our DFT code, with a search for lower electronic states (97 atoms): 175 s on 16 vCPUs (AMD EPYC).", "RPBE single point in our DFT code, with a search for lower electronic states (97 atoms): 147 s on 16 vCPUs (AMD EPYC).", "HSE06-D3(BJ) single point in our DFT code, with a search for lower electronic states (97 atoms): 25 s on one H200.", "rev-vdW-DF2 single points on 4 structures in our DFT code, with a search for lower electronic states (97 atoms): 779 s on 16 vCPUs (AMD EPYC).", "RPBE single points on 4 structures in our DFT code, with a search for lower electronic states (97 atoms): 559 s on 16 vCPUs (AMD EPYC).", "HSE06-D3(BJ) single points on 4 structures in our DFT code, with a search for lower electronic states (97 atoms): 69 s on one H200.", "r²SCAN+rVV10 force constants by finite differences in our DFT code, 5 runs (97 atoms): 1,108 to 1,430 s each on 16 vCPUs (AMD EPYC)."]}